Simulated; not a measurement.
{"formula": "LaAu3Ga2", "space_group": "C2/m", "property": "Bader charges", "method": {"name": "r²SCAN, with Bader's analysis of the density", "program": "our DFT code", "known_error": "In our tests on over 100 crystals, our DFT code's and VASP's mean charges of an element differed by 0.01 e in the median, and by about 0.3 e at most, in perchlorates, where our DFT code's match a calculation with all the electrons."}, "notes": ["Sites are numbered by element in the order of the structure's list, and are given only where an element's atoms differ by 0.05 e or more.", "A Bader charge is not an oxidation state: in a salt it's usually smaller, and in an alloy it also counts how the atoms share the space.", "Our own script averages the atoms' charges, and gives any maximum of the density on a bond between two like atoms of a non-metal or metalloid to those atoms.", "Electrons between the atoms, as in an electride, count as an atom's unless the density has a maximum there.", "The values leave out spin–orbit coupling."], "structure": {"cell": {"a": 17.059, "b": 4.347, "c": 10.42, "beta": 107.86}, "sites": [["La", "2a", 0, 0, 0], ["La", "4i", 0.1532, 0, 0.6986], ["Au", "2d", 0, 0.5, 0.5], ["Au", "4i", 0.0476, 0, 0.3465], ["Au", "4i", 0.2204, 0, 0.3682], ["Au", "4i", 0.3404, 0, 0.054], ["Au", "4i", 0.3751, 0, 0.8122], ["Ga", "4i", 0.2045, 0, 0.108], ["Ga", "4i", 0.3571, 0, 0.5505], ["Ga", "4i", 0.4786, 0, 0.2343]], "relaxed_in": "r²SCAN", "starting_structure": "a calculated one from the Alexandria database"}, "values": {"mean_charges_e": {"La": 1.68, "Au": -0.81, "Ga": 0.38}, "charges_of_unlike_sites_e": {"Au1": -0.77, "Au2": -0.76, "Au3": -0.77, "Au4": -1.0, "Au5": -0.74, "Ga1": 0.38, "Ga2": 0.47, "Ga3": 0.29}, "mean_basin_volumes_Å3": {"La": 22.2, "Au": 23.4, "Ga": 15.0}}, "ground_state": {"method": "r²SCAN", "program": "our DFT code", "energy_above_hull_meV_per_atom": 12, "magnetic_order": "none"}, "run_times": {"this_property": ["Our DFT code, r²SCAN single point with Bader charges (18 atoms, 288 k-points): 59 s on 16 vCPUs (Intel Xeon)."]}}